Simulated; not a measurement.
{"formula": "C20H36N2O4", "space_group": "P-1", "property": "orbital make-up of the electronic states", "method": {"name": "r²SCAN+rVV10, with Löwdin's projections of the states", "program": "our DFT code", "known_error": "In our tests on 61 crystals, our DFT code and VASP agreed within 0.05 eV on a centre and 1 point on a share nine times in ten, but another choice of orbitals often changes a share by 10 to 60% of itself, and typically moves a centre by 0.1 eV, or by 0.3 for an early metal's d and 0.7 for a metal's p."}, "notes": ["Our DFT code projects the states on free atoms' orbitals, made orthogonal by Löwdin's method, and our own script averages over energy, so counts and shares are approximate.", "A shell's centre is the mean energy of the middle 80% of its filled states, over all its element's atoms, and its marks are the means around their 10% and 90% points. Its count includes its share of the bonds, so a formally empty shell has one too.", "What a shell has below the lowest energy that is counted, as in the 2s bands of N, O and F, is left out, so its count can be short.", "Energies are from the valence-band top, and states are counted down to −12 eV. A shell may have gaps between its marks, so its centre is a mean and needn't be a level. Weight in a distant band can pull a mark far out, and the centre too.", "The shares of the highest filled and the lowest empty state are means over any states that are degenerate with them. Those within 0.3 eV can differ, since a flatter band nearby can outweigh that state.", "The rest of the states lies in shells that aren't named, such as most elements' outer s, or in no orbital, as between the atoms.", "The remaining notes are on the crystal's structure and ground state.", "In a crystal of molecules, the gap in r²SCAN+rVV10 was typically 35 to 45% narrower than by G₀W₀ in our tests."], "values": {"filled_shells": {"C 2p": {"electrons_per_atom": 3.0, "centre_eV": -3.82, "lower_mark_eV": -8.2, "upper_mark_eV": -1.1}, "H 1s": {"electrons_per_atom": 0.7, "centre_eV": -4.16, "lower_mark_eV": -9.2, "upper_mark_eV": -1.2}, "O 2p": {"electrons_per_atom": 4.7, "centre_eV": -3.04, "lower_mark_eV": -7.4, "upper_mark_eV": -0.1}, "N 2p": {"electrons_per_atom": 3.6, "centre_eV": -4.12, "lower_mark_eV": -9.9, "upper_mark_eV": -0.7}}, "shares_within_0.3_eV_of_the_valence_band_top_percent": {"O 2p": 68, "C 2p": 15, "N 2p": 10, "H 1s": 3, "the rest": 4}, "shares_within_0.3_eV_of_the_conduction_band_bottom_percent": {"N 2p": 54, "C 2p": 41, "the rest": 4}, "shares_of_the_highest_filled_state_percent": {"O 2p": 77, "C 2p": 14, "N 2p": 3, "H 1s": 2, "the rest": 3}, "shares_of_the_lowest_empty_state_percent": {"N 2p": 53, "C 2p": 42, "O 2p": 1, "the rest": 4}}, "structure": {"cell": {"a": 5.375, "b": 6.777, "c": 14.37, "alpha": 83.85, "beta": 82.87, "gamma": 75.92}, "sites": [["C", "2i", 0.0177, 0.2374, 0.1996], ["C", "2i", 0.0354, 0.7979, 0.5172], ["C", "2i", 0.0227, 0.011, 0.2157], ["C", "2i", 0.1692, 0.0886, 0.5302], ["C", "2i", 0.1811, 0.6453, 0.8654], ["C", "2i", 0.1822, 0.419, 0.8805], ["C", "2i", 0.2378, 0.6663, 0.2876], ["C", "2i", 0.2459, 0.8895, 0.2694], ["C", "2i", 0.3744, 0.2962, 0.9466], ["C", "2i", 0.4421, 0.5359, 0.3447], ["H", "2i", -0.0185, 0.3051, 0.2674], ["H", "2i", -0.0122, 0.4037, 0.9085], ["H", "2i", 0.0675, 0.6341, 0.5327], ["H", "2i", 0.0355, 0.9477, 0.1476], ["H", "2i", 0.0503, 0.649, 0.3228], ["H", "2i", 0.1608, 1.0091, 0.7462], ["H", "2i", 0.1421, 0.7123, 0.9335], ["H", "2i", 0.2099, 0.2554, 0.1698], ["H", "2i", 0.2201, 0.3539, 0.8122], ["H", "2i", 0.2424, 0.9557, 0.3359], ["H", "2i", 0.2549, 0.5952, 0.2215], ["H", "2i", 0.3041, 0.1608, 0.5558], ["H", "2i", 0.3378, 0.3557, 0.0159], ["H", "2i", 0.3732, 0.6643, 0.8361], ["H", "2i", 0.3647, 0.1359, 0.956], ["H", "2i", 0.4288, 0.9031, 0.2294], ["H", "2i", 0.431, 0.7416, 0.6058], ["H", "2i", 0.4277, 0.6988, 0.0805], ["O", "2i", 0.3943, 0.4019, 0.6228], ["O", "2i", 0.4258, 0.3427, 0.3561], ["N", "2i", 0.2031, 0.8869, 0.547]], "relaxed_in": "r²SCAN+rVV10", "starting_structure": "a measured one from the Crystallography Open Database"}, "ground_state": {"method": "r²SCAN+rVV10", "program": "our DFT code", "energy_above_hull_meV_per_atom": 97, "magnetic_order": "none"}, "notes_on_the_results": {"notes": ["The remaining notes are on the crystal's structure and ground state.", "Its volume ends 9% smaller than in the measured structure from which it began. The calculation leaves out thermal and zero-point expansion."]}, "run_times": {"this_property": ["Our DFT code, r²SCAN+rVV10 single point with density of states (62 atoms, 60 k-points, 396-point k-mesh for the density of states): 79 s on 16 vCPUs (AMD EPYC)."]}}